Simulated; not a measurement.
{"molecule": "SeEtCl", "what": "The cross section and rate for the ionisation of chloro(ethyl)selenium by electrons, with its polarisability, in the gas", "formula": "C2H5ClSe", "ligands": {"Et": "ethyl"}, "about": "Each species is calculated as one molecule in vacuum, in its lowest form found. Molecules are chosen to fill series, and some have never been made.", "series": ["The ions of MEtCl, in the gas", "The ions of SeClX, in the gas", "The ions of SeEtX, in the gas", "The ions of SeEt₂₋ₙClₙ, in the gas"], "method": {"structure": "The lowest form found of the neutral, a singlet, from starts that the learned potential OrbMol-v2 proposed. It was relaxed in ωB97X-D3(BJ), in PySCF.", "cross_section": "The binary-encounter-Bethe (BEB) model of Kim and Rudd (Phys. Rev. A 50, 3954), a formula with no fitted constant, on the binding and kinetic energies of Hartree–Fock orbitals from PySCF 2.15.1. Those are in def2-TZVP. The level with the largest share (95%) of the orbital that ωB97X-D3(BJ)'s ion lacks is moved to ωB97M-V's vertical ionisation energy, as is any that lies above that, and the others keep Hartree–Fock's energies, which are often too deep. The rates depend strongly on those levels, so they're rougher than the peak. It's the total over all the ions that a collision gives, but leaves out excitation followed by autoionisation. Orbitals of like energies are listed together. Atoms beyond Ne have that basis uncontracted, and SBKJC core potentials, after Huo and Kim (Chem. Phys. Lett. 319, 576). Ionisation from those cores is left out.", "on_G₀W₀'s_levels": "The same sum, on ωB97X-D3(BJ)'s orbitals in that basis, with their binding energies from PySCF's G₀W₀ (density-fitted, by analytic continuation), and with no level moved. Each estimates a band of the photoelectron spectrum, without spin–orbit coupling, though beyond about 20 eV a real band often breaks up into satellites. Levels that DFT puts deeper than 40 eV only keep DFT's energies, and are marked so. A level's make-up is Löwdin's, in the free atoms' orbitals.", "dipole_and_polarisability": "ωB97M-V without its VV10 term, in PySCF, with all electrons in x2c-TZVPPall and diffuse functions. The polarisability is the electronic part alone, from the dipole in small static fields."}, "checks_against_measurements": ["On 13 measured peak cross sections of main-group molecules (etchants, CO2 and halides of Si, Ga, Ge and Sn), BEB on Hartree–Fock's levels is off by a mean of 1.54 Å² (20.6%), and it misses the limits that were set beforehand (20% in values, 50% in their differences, and 85% of those with the right sign). Its mean signed error is -9.8%, and its largest is 3.71 Å². Its differences between related molecules are 38% off, and 10 of the 11 that are clearly not zero have the right sign. On those 13, BEB on G₀W₀'s levels is off by 22.7%, and misses the limits too. On 7 more (alcohols, oxides of nitrogen and C2H2), which are too few to judge, the two are off by 12.5% and 20.6%, or 16.1% and 19.5% with a rough value for SiMe4.", "The rates, and the cross sections away from the peak, aren't checked.", "On 240 measured photoelectron bands up to 20 eV, of 50 small closed-shell molecules with no metal (matched in order), G₀W₀ is off by a mean of 0.24 eV (1.6%) and at most 1.0 eV, which passes the limit of 3% that was set beforehand. On 58 measured first bands of closed shells, many with heavy atoms, G₀W₀ is off by a mean of 0.15 eV (1.3%) and at most 0.5 eV, which passes the limit of 3% that was set beforehand. Radicals' aren't checked.", "On 16 measured polarisabilities (of hydrides, halides, three metallocenes and OsO4), ωB97M-V is off by a mean of 0.31 Å³ (3.6%), which passes the limit of 6% that was set beforehand, as do its trends. It had no case like this one, so this counts as unchecked."], "vertical_ionisation_energy_eV": {"ωB97M-V": 8.73, "PBE0-D3(BJ)": 8.63, "r²SCAN-D4": 8.56, "B2GP-PLYP-D3(BJ)": 8.69, "CCSD(T)": 8.78}, "Hartree–Fock_orbitals_[binding_eV,kinetic_eV,electrons]": [[9.1, 19.7, 2, "moved to the ionisation energy"], [11.4, 25.0, 2], [13.2, 22.9, 4], [13.7, 25.2, 2], [14.4, 26.2, 2], [15.1, 29.9, 2], [16.3, 24.4, 2], [17.5, 24.0, 2], [22.1, 26.1, 2], [24.9, 24.8, 2], [28.6, 30.3, 2], [30.4, 15.2, 2], [306.2, 435.9, 4]], "BEB_cross_section_Å²": {"10 eV": 0.311, "12 eV": 0.85, "15 eV": 2.18, "20 eV": 5.13, "30 eV": 9.12, "50 eV": 12.2, "70 eV": 12.7, "100 eV": 12.1, "200 eV": 9.29, "500 eV": 5.3, "1000 eV": 3.18}, "its_peak": {"eV": 68, "Å²": 12.7}, "BEB_rate_coefficient_for_Maxwellian_electrons_m³_per_s": {"kT = 2 eV": {"value": 4.6e-16, "with_the_methods'_highest_and_lowest_ionisation_energies": [4.5e-16, 5.1e-16]}, "kT = 3 eV": {"value": 3.2e-15, "with_the_methods'_highest_and_lowest_ionisation_energies": [3.2e-15, 3.4e-15]}, "kT = 5 eV": {"value": 1.9e-14, "with_the_methods'_highest_and_lowest_ionisation_energies": [1.9e-14, 2e-14]}, "kT = 10 eV": {"value": 9.4e-14, "with_the_methods'_highest_and_lowest_ionisation_energies": [9.3e-14, 9.5e-14]}}, "on_G₀W₀'s_levels": {"G₀W₀_levels_[binding_eV,kinetic_eV,electrons,make-up]": [[8.8, 20.3, 2, "77% Se 4p"], [11.0, 25.8, 2, "50% Cl 3p, 21% Se 4p"], [12.3, 23.2, 2, "72% Cl 3p"], [12.6, 23.8, 2, "49% Cl 3p, 22% Se 4p"], [13.1, 26.9, 2, "36% C 2p, 27% H 1s"], [13.6, 26.0, 2, "39% C 2p, 25% H 1s"], [14.1, 29.1, 2, "58% C 2p"], [15.3, 24.3, 2, "56% C 2p, 22% H 1s"], [16.3, 24.1, 2, "61% C 2p, 27% H 1s"], [19.9, 29.0, 2, "25% H 1s, 23% C 2s"], [22.0, 24.1, 2, "32% Se 4s, 20% C 2s"], [24.8, 30.5, 2, "46% C 2s, 22% Cl 3s"], [26.1, 14.7, 2, "53% Cl 3s, 23% Se 4s"], [280.2, 435.5, 4, "99% C 1s", "DFT's"]], "BEB_cross_section_Å²": {"10 eV": 0.283, "12 eV": 0.865, "15 eV": 2.56, "20 eV": 5.84, "30 eV": 10.3, "50 eV": 13.5, "70 eV": 13.9, "100 eV": 13.2, "200 eV": 10.1, "500 eV": 5.71, "1000 eV": 3.41}, "its_peak": {"eV": 66, "Å²": 13.9}, "BEB_rate_coefficient_for_Maxwellian_electrons_m³_per_s": {"kT = 2 eV": 5e-16, "kT = 3 eV": 3.6e-15, "kT = 5 eV": 2.2e-14, "kT = 10 eV": 1.1e-13}, "agreement": "Its first level, at 8.80 eV, is 1% above ωB97M-V's vertical ionisation energy. Its peak is 10% above that on Hartree–Fock's levels, and its rate at kT = 3 eV is 11% above theirs."}, "in_ωB97M-V": {"dipole_moment_D": 2.37, "mean_polarisability_Å³": 10.3}, "atoms_in_ωB97X-D3(BJ)_Å": "Se 0.000 0.000 0.000; C -0.585 -0.478 2.804; C 0.164 0.462 1.876; H -1.652 -0.485 2.575; H -0.454 -0.165 3.844; H -0.208 -1.498 2.706; H -0.238 1.479 1.914; H 1.228 0.513 2.106; Cl 1.071 -1.874 0.082", "run_times": ["ωB97X-D3(BJ) relaxations of a neutral species, with its vibrations, and its single points in four functionals and with spin–orbit coupling, and its ions at that structure, its Hartree–Fock orbitals and its dipole in small fields, in PySCF (9 atoms): 444 s on 4 vCPUs (AMD EPYC).", "ωB97X-D3(BJ) single points of a neutral and its cation, with the neutral's Hartree–Fock orbitals and G0W0 levels, in PySCF (9 atoms): 63 s on 4 vCPUs (AMD EPYC)."]}